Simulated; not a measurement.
{"formula": "LaScTcO6", "space_group": "C2", "property": "refractive index and optical absorption", "method": {"name": "r²SCAN by independent particles, moved to HSE06's gap, without excitons, local fields, phonons or spin–orbit coupling", "program": "dft", "known_error": "We have no test on magnets, and in our tests on 54 other crystals with direct gaps over 1.2 eV, it missed the refractive index measured below the gap by 3% on average."}, "notes": ["The onsets share the error of HSE06's gap. In our one test on a magnet of a 4d or 5d metal HSE06's gap was about 2 eV wider than the measured one, and in 44 magnetic insulators of 3d metals it missed by 0.7 eV on average.", "Coordinates of k are in the reciprocal axes of the conventional cell.", "The remaining notes are on the crystal's structure and ground state.", "r²SCAN can choose the wrong magnetic order, or give one to a crystal that really has none."], "caution": "Some of these results are doubtful; see the notes after them.", "structure": {"cell": {"a": 11.208, "b": 8.887, "c": 5.362, "beta": 115.71}, "sites": [["La", "2a", 0, 0, 0], ["La", "2b", 0, 0.3614, 0.5], ["Sc", "4c", 0.2341, 0.5888, 0.1779], ["Tc", "4c", 0.2341, 0.7577, 0.68], ["O", "4c", 0.1356, 0.2099, 0.922], ["O", "4c", 0.1365, 0.7616, 0.3138], ["O", "4c", 0.1403, 0.1324, 0.4087], ["O", "4c", 0.1421, 0.5926, 0.7521], ["O", "4c", 0.1436, 0.4163, 0.2781], ["O", "4c", 0.1489, 0.8977, 0.8068]], "relaxed_in": "r²SCAN", "starting_structure": "a calculated one from the Alexandria database"}, "values": {"refractive_index_at_long_wavelengths": 2.36, "electronic_permittivity": 5.58, "refractive_index_at_589_nm": 2.15, "refractive_index_at_589_nm_by_polarisation": {"along b": 1.83, "at 51° from c": 2.21, "at 25° from a": 2.39}, "birefringence_at_long_wavelengths": 0.093, "birefringence_at_589_nm": 0.565, "abbe_number": null, "onset_of_direct_absorption_at_1_per_μm_eV": 1.67, "onset_above_band_gap_eV": 0.04, "onset_of_direct_absorption_at_10_per_μm_eV": 1.83, "direct_absorption_at_589_nm_per_μm": 16, "efficiency_of_an_ideal_solar_cell_0.5_μm_thick_by_direct_absorption_percent": 19.6}, "ground_state": {"method": "r²SCAN", "program": "dft", "energy_above_hull_meV_per_atom": 68, "magnetic_order": "ferromagnetic"}, "notes_on_the_results": {"notes": ["Every transition is moved up by 1.32 eV, which makes the least direct gap 1.67 eV, as in HSE06. The band gap in HSE06 is 1.64 eV, and without phonons nothing is absorbed between the two.", "The transition across r²SCAN's least direct gap, at a point near k = (0.43, 0, −0.15), is forbidden or nearly so: its Kane energy 2|p|²/m is under 0.01 eV. No transition at that point up to 3.0 eV higher has a mean Kane energy of 1 eV.", "Up to 9 eV, the mean ε₂, smoothed by 0.1 eV, has peaks of 3.6 at 2.0 eV, 5.7 at 4.7 eV and 5.8 at 8.3 eV.", "Light of 589 nm lies above the direct gap, so the index there is the real part of a complex one, which we haven't tested and which can change fast with the wavelength. The mean index doesn't rise from 656 nm to 486, where it is 2.66 and 2.20, so it has no Abbe number.", "Sunlight (AM1.5G) offers 24.5 mA/cm² above the band gap of 1.64 eV, of which a film 500 nm thick on a mirror, with no reflection at its front, absorbs 16.1. With only the radiative loss of a perfect absorber with that gap, a film's efficiency would be 19.6%. That is as uncertain as the absorption near the edge.", "The shift exceeds the gap that it corrects, so the strength of the absorption near the edge is uncertain. Where that absorption is strong, the index is uncertain too, even at long wavelengths. In a magnet one shift for all transitions is crude, and those within an ion's own shell, which colour many such crystals, are missing. r²SCAN misplaces the f levels of La, so the transitions from or to them are unreliable.", "HSE06 can hold up moments and open a false gap in a compound of a 4d or 5d metal that is really a metal, as many ruthenates and molybdates are.", "The remaining notes are on the crystal's structure and ground state.", "The crystal's relaxation began in space group P312 with 9 atoms in the primitive cell, and didn't keep that symmetry.", "Without a U, the gap in r²SCAN of a compound with moments on an open d shell can be several times too narrow."]}, "run_times": {"this_property": ["HSE06 single point with band energies (18 atoms, 36 k-points, bands at 10 k-points, spin-polarised): 2.0 min on 16 vCPUs (Intel Xeon).", "r²SCAN single point with independent-particle optics (18 atoms, 175 k-points, 171 bands, k·p interpolation between the k-points, spin-polarised): 3.1 min on 16 vCPUs (Intel Xeon).", "r²SCAN single point with independent-particle optics (18 atoms, 175 k-points, 1 k-point for the optics, 65 empty bands, spin-polarised): 77 s on 16 vCPUs (Intel Xeon).", "Together these used 1.7 vCPU-hours."]}}